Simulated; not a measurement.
{"material": "amorphous In₀.₆Nb₀.₄O₁.₉ on 4H-SiC", "family": "amorphous insulators on GaN and silicon carbide", "design": {"channel": "4H-SiC", "host": "In", "guest": "Nb", "share": 0.4, "nitrogen": 0}, "what": "band alignment of amorphous In₀.₆Nb₀.₄O₁.₉ on 4H-SiC(0001)", "method": "The line-up is the mean of 10 stacks in r²SCAN, and the insulator's edges are the median of 6 vibrating cells in dielectric-dependent PBE0. All were quenched with the learned potential PET-MAD. The channel's edges are HSE06's, with spin–orbit coupling. The code is our DFT code, but for the channel's lattice and spin–orbit shift and the permittivity, which are VASP's. The interfaces are abrupt, with no interlayer. A stack has a gap if r²SCAN gives it over 0.3 eV at its one k-point. The others are averaged in, and the barriers are unsound if they are the majority. The optical permittivity is from r²SCAN in VASP.", "check_against_measurements": {"summary": "Barriers for holes were compared with 18 photoemission values from three groups, mostly of simple oxides on GaN. A change of insulator within one group's values was 0.63 eV off, against 1.03 eV for predicting no change, but among the metal oxides alone it was hardly better than predicting no change. Barriers for electrons failed the same check (1.6 eV off, no better than no change), and oxynitrides, the interface's own dipole and the other properties are unchecked.", "properties": {"barrier for holes": {"bar": "missed, with an error in a change of 0.63 eV, where 0.5 was allowed and predicting no change gives 1.03", "least_change_taken_as_resolved": "0.65 eV"}}, "failed": {"barrier for electrons": "an error in a change of 1.63 eV, against a bar of 0.50 and 1.60 for predicting no change"}}, "known_limit": "Against 12 measured cases on GaN and SiC, ten of this method's conduction edges were within about 0.8 eV, as often high as low. MgO's was about 3 eV too low, and that of an oxide of Al and Ti 1.5 eV too high. So a change in the barrier for electrons between insulators was no better than predicting none.", "caveats": ["By our own rule, a cell is partly crystallised if its cations' strongest Bragg peak is over half a perfect crystal's. Glassy ones have 0.15 to 0.4 of it, and some lie between.", "The hybrid's gaps of these glasses can miss those of real films by about 2 eV either way. Silica's is 9.9 eV against a measured 8.9 (Afanas'ev and Stesmans, 2000), and MgO's barriers on GaN are 2.3 eV for holes and 0.1 for electrons, against a measured 1.2 and 2.8 (Supardan and colleagues, 2019)."], "percent_of_stacks_with_a_gap": 80.0, "channel_gap_ev": 3.137, "values": {"electron_barrier_ev": -1.008, "hole_barrier_ev": 2.2, "insulator_gap_ev": 4.328, "density_g_cm3": 5.5, "optical_permittivity": 4.166}, "standard_errors_of_sampling": {"electron_barrier_ev": 0.119, "hole_barrier_ev": 0.145, "insulator_gap_ev": 0.129, "density_g_cm3": 0.062, "optical_permittivity": 0.085}, "partly_crystallised_but_counted_with_the_rest": {"stacks": "0 of 10", "cells_of_the_glass": "0 of 6"}, "definitions": "The barrier for holes is the channel's valence edge less the insulator's, and that for electrons is the insulator's conduction edge less the channel's. By our own rule, the glass's valence edge passes over one filled level for every 20 anions, which in oxides usually puts it 0.2 to 0.7 eV under the highest, and with nitrogen can put it further. Its conduction edge passes over up to as many empty levels that are spread over fewer than ten atoms.", "run_times": ["r²SCAN and HSE06 on the channel's crystal in our DFT code (8 atoms): 8 s on 16 vCPUs (Intel Xeon).", "melt, quench and vibrations of the glass with PET-MAD, 6 runs (110 atoms): 2,254 to 3,776 s each on 4 vCPUs (AMD EPYC).", "r²SCAN relaxation of the glass in our DFT code, 6 runs (110 atoms): 242 to 1,041 s each on 16 vCPUs (Intel Xeon).", "levels of the glass in our DFT code, once with HSE06 and twice with dielectric-dependent PBE0, 6 runs (110 atoms): 307 to 687 s each on 16 vCPUs (AMD EPYC, Intel Xeon).", "melt and quench of the insulator on the channel with PET-MAD, 10 runs (279 atoms): 1,033 to 1,771 s each on 16 vCPUs (AMD EPYC, Intel Xeon).", "r²SCAN relaxation of the stack in our DFT code, 10 runs (375 atoms): 242 to 481 s each on 16 vCPUs (Intel Xeon)."]}